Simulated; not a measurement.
{"formula": "La2MgTiO6", "space_group": "P2_1/c", "property": "relaxed structure and ground state", "method": {"name": "HSEsol", "program": "dft", "in_general": "The crystal is relaxed with density functional theory in a plane-wave PAW code, using HSEsol, a hybrid of PBEsol with a quarter of exact exchange at short range, with spin. DFT starts from a learned potential's guess (PET-MAD or PET-OMat) where that lies near the starting structure, and from the starting structure too where the guess goes far. A few collinear magnetic orders are tried wherever a moment survives, and the relaxation keeps the starting symmetry unless such an order lowers it. All this is at 0 K, for perfectly ordered crystals, without zero-point energy, spin–orbit coupling, a Hubbard U or long-range dispersion forces. Here r²SCAN relaxes each crystal first and searches its magnetic orders. HSEsol then relaxes it again on a coarser k-mesh, and its energy is corrected to the usual mesh by the change that r²SCAN shows between the two. In HSE06, where we tested it, that leaves an error of about 2 meV per atom in an insulator, and up to 20 in a metal. Where both functionals give a crystal no moments and a gap of over 0.15 eV, and r²SCAN shows that the coarser mesh displaces its structure, that is corrected in the same way.", "caveats": ["HSEsol keeps HSE06's screening length, which HSE06's authors chose partly by its agreement with 13 solids' measured band gaps, and this crystal may have been among them."]}, "structure": {"cell": {"a": 5.501, "b": 5.536, "c": 9.524, "beta": 125.2}, "sites": [["La", "4e", 0.2568, 0.0338, 0.7495], ["Mg", "2a", 0, 0, 0], ["Ti", "2d", 0.5, 0, 0.5], ["O", "4e", 0.1795, 0.0179, 0.2574], ["O", "4e", 0.2642, 0.7082, 0.0407], ["O", "4e", 0.3348, 0.2217, 0.0425]], "relaxed_in": "HSEsol", "starting_structure": "a measured one from the Crystallography Open Database", "before_relaxation": {"space_group": "P2_1/c", "cell": {"a": 5.547, "b": 5.562, "c": 9.603, "beta": 125.24}, "sites": [["La", "4e", 0.2562, 0.0296, 0.7504], ["Mg", "2a", 0, 0, 0], ["Ti", "2d", 0.5, 0, 0.5], ["O", "4e", 0.1819, 0.0136, 0.2556], ["O", "4e", 0.2623, 0.7013, 0.0328], ["O", "4e", 0.3345, 0.2379, 0.0552]]}}, "values": {"volume_Å3_per_atom": 11.85, "density_g_per_cm3": 6.25, "formation_energy_eV_per_atom": -3.499, "band_gap_eV": 5.01, "least_direct_gap_eV": 5.01, "magnetic_order": "none"}, "measured": ["Measured at an unlisted temperature: a = 5.547 Å, b = 5.562 Å, c = 9.603 Å and β = 125.24° (Lee et al., Journal of Materials Science. Letters 19, 131, 2000; COD 1521493). The relaxed volume is 2.1% smaller. In the measured cell, the relaxed fractional coordinates put every atom within 0.16 Å of its measured place."], "notes_on_the_results": {"notes": ["Relaxed La₂MgTiO₆: space group P2_1/c, 20 atoms in the primitive cell, 11.85 Å³ per atom, 6.25 g/cm³", "Neighbours: La has 10 O at 2.38 to 3.15 Å [2 more O at 3.29 to 3.30 Å]. Mg has 6 O at 2.05 Å [MgO₆ octahedron]. Ti has 6 O (2 at 1.93, 2 at 1.94 and 2 at 1.95 Å) [TiO₆ octahedron]. O1 has 1 Ti at 1.94 Å, 1 Mg at 2.05 Å and 4 La (2 at 2.38 to 2.53 and 2 at 3.09 to 3.15 Å). O2 has 1 Ti at 1.93 Å, 1 Mg at 2.05 Å and 3 La (1 at 2.42, 1 at 2.63 and 1 at 2.77 Å). O3 has 1 Ti at 1.95 Å, 1 Mg at 2.05 Å and 3 La (1 at 2.42, 1 at 2.62 and 1 at 2.77 Å). The shortest La–Mg distance is 3.23 Å, La–Ti 3.23 Å, La–La 3.85 Å and Mg–Ti 3.89 Å.", "Formation energy: −3.499 eV per atom, from double hcp La (space group P6_3/mmc), hcp Mg (space group P6_3/mmc), ω-Ti (space group P6/mmm, ferrimagnetic in the lowest state that our search found in HSEsol, unlike the real metal; HSEsol puts this form 27 meV per atom lower than hcp Ti) and O₂ molecules.", "Magnetism: no moments.", "r²SCAN had relaxed the crystal to 12.21 Å³ per atom.", "Band gap (HSEsol): 5.01 eV, direct, at Γ. On this structure r²SCAN's gap is 3.79 eV, and direct."]}, "run_times": {"this_calculation": ["r²SCAN single point, 2 runs (20 atoms): 5 s (18 k-points) and 57 s (36 k-points, spin-polarised) on 4 vCPUs.", "r²SCAN single point, 2 runs (20 atoms, 150 k-points): 6 to 12 s each on 16 vCPUs.", "r²SCAN relaxation (20 atoms, 36 k-points, 7 steps): 77 s on 4 vCPUs (Intel Xeon 6975P-C).", "HSEsol relaxation (20 atoms, 18 k-points, 6 steps): 4.9 min on 16 vCPUs (AMD EPYC).", "r²SCAN single point with band energies (20 atoms, 36 k-points, bands at 91 k-points): 9 s on 16 vCPUs (AMD EPYC).", "r²SCAN single point with band energies (20 atoms, 36 k-points, bands at 5 k-points): 8 s on 4 vCPUs (AMD EPYC).", "HSEsol single point with band energies (20 atoms, 24 k-points, bands at 3 k-points): 67 s on 16 vCPUs (AMD EPYC).", "Together these used 1.9 vCPU-hours."]}}